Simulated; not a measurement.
{"formula": "GaAlSb2", "space_group": "P-4m2", "property": "a dopant's or impurity's charge states, levels and formation energy", "of": {"defect": "Ru on Al's site"}, "series": ["Guests on Al's site in GaAlSb2 (P-4m2)", "Ru on Al's site in different crystals"], "results": {"r²SCAN+rVV10": {"method": {"name": "r²SCAN+rVV10 supercell at one k-point, searched from several starting structures in PBEsol, corrected for its size, and set against HSE06's band edges, with the energies of the states that are stable or nearly so from a larger supercell of 96 atoms at four k-points", "program": "VASP 6.6.1 for the supercells and the alignment of the band edges, and our DFT code for the host's permittivities, gap in HSE06 and competing phases, with our own scripts for the search, the relaxations and the size correction", "known_error": "As it's run here, against 33 measured levels of 4d and 5d metals on a site (21 in Si or Ge), this method was 0.18 eV off on average, or 14% of the gap (35% at worst), and mostly too high, where guessing mid-gap is 26% off. Any that it didn't find in the gap (5) count as at its edge. That passed our mark. The tests of the method as it's run here weren't blind: the calculation, and our rules for which values count, were refined after results on those cases had been seen, though nothing was fitted to them. Formation energies were checked only for 8 interstitial 3d metals in Si, and were 0.43 eV (16%) from measured ones on average, and mostly too low.", "formation_energies": "They are VASP's, all raised by 0.06 eV, which is our DFT code's difference from it on single points at a charge of +1, each with its own elements. That is because VASP's PAW files here are lighter."}, "values": {"host_band_gap_in_HSE06_eV": 1.09, "stable_charges": [1, 0, -1], "transition_levels": [{"charges": "+1/0", "above_valence_band_eV": 0.57, "below_conduction_band_eV": 0.52}, {"charges": "0/-1", "above_valence_band_eV": 0.88, "below_conduction_band_eV": 0.21}], "formation_energy_with_fermi_level_at_valence_band_top_eV": {"+1": 2.6, "0": 3.17, "-1": 4.05, "-2": 5.22, "-3": 7.05}, "formation_energy_with_fermi_level_in_mid_gap_eV": 3.15, "growth_for_these_energies": {"favours_the_defect": "most", "chemical_potentials_from_elements_at_0_K_eV": {"Ru": -1.3, "Al": -0.48}, "in_equilibrium_with": ["elemental Sb", "solid AlSb from the Materials Project", "solid RuAl₂ from the Materials Project"]}, "unpaired_electrons": {"+1": 0, "0": 1, "-1": null}, "capture_of_a_carrier": {"check_of_the_relaxation_energy": {"method": "r²SCAN+rVV10 in VASP, on its own structures, corrected for each cell's size", "in_the_first_supercell_at_one_k_point_eV": 0.16, "in_96_atoms_with_four_k_points_eV": 0.12}, "charge_before": 0, "captures": "hole", "zero_phonon_line_eV": 0.57, "relaxation_energy_eV": 0.16, "mean_phonon_energy_meV": 17, "huang_rhys_factor": 9.3, "classical_barrier_to_nonradiative_capture_eV": 0.27, "emission_peak_if_radiative_eV": 0.41, "emission_width_at_300_K_eV": 0.22}}, "bader_charges": {"method": "Bader's partition of r²SCAN+rVV10's density in our DFT code, on VASP's structures and spins, in units of e. They are usually much smaller than formal charges.", "by_the_cell's_charge": {"+1": {"guest": -0.26, "atom_that_it_replaces": 1.84, "nearest_neighbours": [{"element": "Sb", "count": 4, "mean_charge": -0.48, "in_the_perfect_crystal": -1.12}]}, "0": {"guest": -0.27, "atom_that_it_replaces": 1.84, "nearest_neighbours": [{"element": "Sb", "count": 4, "mean_charge": -0.54, "in_the_perfect_crystal": -1.12}]}, "−1": {"guest": -0.28, "atom_that_it_replaces": 1.84, "nearest_neighbours": [{"element": "Sb", "count": 4, "mean_charge": -0.59, "in_the_perfect_crystal": -1.12}]}}}, "second_code": {"method": "Our DFT code repeated the stable states in r²SCAN+rVV10 as single points on VASP's structures and spins, with its own PAW files and its own energies of the elements. It then searched each for a lower electronic state, with the spin free and the atoms held. The structures, the band edges, any change in a larger supercell and any hydrogen-like estimate are taken from the first calculation, so those aren't checked.", "levels_above_valence_band": {"(+1/0)": {"VASP_eV": 0.57, "dft_eV": 0.57, "difference_as_percent_of_the_gap": -0.5}, "(0/−1)": {"VASP_eV": 0.88, "dft_eV": 0.88, "difference_as_percent_of_the_gap": -0.3}}, "formation_energy_from_the_elements_in_mid_gap": {"VASP_eV": 2.26, "dft_eV": 2.33, "difference_as_percent": 2.8}, "search_by_charge": {"+1": "It found no state more than 0.05 eV lower.", "0": "It found no state more than 0.05 eV lower.", "−1": "It found no state more than 0.05 eV lower."}}, "g0w0": {"method": "Our DFT code ran G₀W₀ from r²SCAN, without spin–orbit coupling, on the host's own cell, with a k-mesh of 5×5×3, and on the defect's closed shells, with the supercell's 48 sites and one k-point. A closed shell's quasiparticle gives the level with the atoms held, and our own code corrects that for the cell's size, taking its charge as a point. VASP's energy of the relaxation that follows is added where an electron leaves, and subtracted where one arrives. A level that takes several electrons at once is the mean of its steps. These levels weren't converged in the cell's size or checked against measurements, and a d or f level can depend strongly on the functional from which G₀W₀ starts.", "host's_gap_eV": 1.2, "levels": {"(+1/0)": {"r²SCAN+rVV10's_level_as_percent_of_HSE06's_gap": 52, "G₀W₀'s_level_above_its_valence_band_eV": 0.63, "as_percent_of_its_gap": 52, "steps": [{"from_charge": 1, "to_charge": 0, "G₀W₀'s_level_with_the_atoms_held_eV": 0.73, "r²SCAN+rVV10's_relaxation_energy_eV": 0.15, "change_in_a_larger_supercell_eV": 0.05}]}}}}, "HSE06": {"method": {"name": "HSE06 supercell at one k-point, with the atoms relaxed from where r²SCAN+rVV10 left them after a search in PBEsol, and corrected for its size, with r²SCAN+rVV10's changes of energy in a larger supercell of 96 atoms at four k-points", "program": "Our DFT code, after the semilocal runs in VASP 6.6.1, with our own scripts for the search, the relaxations and the size correction", "known_error": "As it's run here, against 33 measured levels of 4d and 5d metals on a site (21 in Si or Ge), this method was 0.12 eV off on average, or 10% of the gap (32% at worst), and mostly too high, where guessing mid-gap is 26% off. Any that it didn't find in the gap (6) count as at its edge. That passed our mark. The tests of the method as it's run here weren't blind: the calculation, and our rules for which values count, were refined after results on those cases had been seen, though nothing was fitted to them."}, "values": {"host_band_gap_eV": 1.09, "stable_charges": [1, 0, -1, -2], "transition_levels": [{"charges": "+1/0", "above_valence_band_eV": 0.43, "below_conduction_band_eV": 0.67}, {"charges": "0/-1", "above_valence_band_eV": 0.75, "below_conduction_band_eV": 0.34}, {"charges": "-1/-2", "above_valence_band_eV": 1.05, "below_conduction_band_eV": 0.04}], "capture_of_a_carrier": {"check_of_the_relaxation_energy": {"method": "r²SCAN+rVV10 in VASP, on its own structures, corrected for each cell's size", "in_the_first_supercell_at_one_k_point_eV": 0.15, "in_96_atoms_with_four_k_points_eV": 0.09, "note": "If the defect's level is nearly degenerate, those four can hide a real Jahn–Teller distortion, and that cell's value may itself be too low."}, "doubt": "In r²SCAN+rVV10 a larger supercell with four k-points makes the relaxation energy 40% lower. If the defect's level is nearly degenerate, those four can hide a real Jahn–Teller distortion, and that cell's value may itself be too low. Neither cell's value is known to be right. This capture's own is the first cell's, so it and the distance, Huang–Rhys factor, barrier and emission that go with it can't be trusted. The zero-phonon line doesn't depend on it.", "charge_before": 1, "captures": "electron", "zero_phonon_line_eV": 0.67, "relaxation_energy_eV": 0.17, "mean_phonon_energy_meV": 17, "huang_rhys_factor": null, "classical_barrier_to_nonradiative_capture_eV": null, "emission_peak_if_radiative_eV": null, "emission_width_at_300_K_eV": null}}}, "DD-RSH-CAM": {"method": {"name": "DD-RSH-CAM supercell at one k-point, with the atoms relaxed from where r²SCAN+rVV10 left them after a search in PBEsol, and corrected for its size, with r²SCAN+rVV10's changes of energy in a larger supercell of 96 atoms at four k-points", "program": "Our DFT code, after the semilocal runs in VASP 6.6.1, with our own scripts for the search, the relaxations and the size correction", "known_error": "As it's run here, against 31 measured levels of 4d and 5d metals on a site (21 in Si or Ge), this method was 0.17 eV off on average, or 13% of the gap (32% at worst), and mostly too high, where guessing mid-gap is 25% off. Any that it didn't find in the gap (6) count as at its edge. That passed our mark. It gave no value for 2 more. The tests of the method as it's run here weren't blind: the calculation, and our rules for which values count, were refined after results on those cases had been seen, though nothing was fitted to them."}, "values": {"host_band_gap_eV": 1.16, "stable_charges": [1, 0, -1, -2], "transition_levels": [{"charges": "+1/0", "above_valence_band_eV": 0.38, "below_conduction_band_eV": 0.78}, {"charges": "0/-1", "above_valence_band_eV": 0.68, "below_conduction_band_eV": 0.48}, {"charges": "-1/-2", "above_valence_band_eV": 0.96, "below_conduction_band_eV": 0.2}], "capture_of_a_carrier": {"check_of_the_relaxation_energy": {"method": "r²SCAN+rVV10 in VASP, on its own structures, corrected for each cell's size", "in_the_first_supercell_at_one_k_point_eV": 0.1, "in_96_atoms_with_four_k_points_eV": 0.1}, "charge_before": -1, "captures": "hole", "zero_phonon_line_eV": 0.68, "relaxation_energy_eV": 0.15, "mean_phonon_energy_meV": 16, "huang_rhys_factor": 9.5, "classical_barrier_to_nonradiative_capture_eV": 0.45, "emission_peak_if_radiative_eV": 0.53, "emission_width_at_300_K_eV": 0.21}}}}, "agreement": "The functionals r²SCAN+rVV10, HSE06 and DD-RSH-CAM agree that this defect can turn positive (a donor level) or negative (an acceptor level), but not on its charges: in r²SCAN+rVV10 it is stable at a charge of +1, 0 and −1; in HSE06 and DD-RSH-CAM at +1, 0, −1 and −2. A level counts here however deep it is, and needn't dope the crystal. Of the levels that can be compared, (0/−1) differs most: r²SCAN+rVV10, HSE06 and DD-RSH-CAM put it 81%, 69% and 59% of the way up their gaps, and differ by 22% of the gap. These results aren't independent: the hybrids start from r²SCAN+rVV10's structures and spins, or from each other's, and try no other charge, and r²SCAN+rVV10 takes HSE06's band edges.", "formation_energy_from_the_elements_in_mid_gap": {"about": "The guest comes from its element at 0 K, and any atom that it replaces returns to its own, so no compound limits their chemical potentials. The Fermi level is in the middle of HSE06's gap, and each method has its own lowest charge there. The elements have r²SCAN's structures and magnetic orders in each method, but for weak moments and moves worth under 0.05 eV, and any change that r²SCAN found in a larger supercell is added in each. Unless it's noted otherwise, the r²SCAN and rev-vdW-DF2 values are VASP's, shifted by our DFT code's difference from it on single points in r²SCAN. The HSE06 value comes from the same code and supercells as its levels, with no dispersion forces. The rev-vdW-DF2 value comes from single points in VASP on r²SCAN's structures and spins, at each charge within 0.5 eV of the lowest in r²SCAN. HSE06's and rev-vdW-DF2's formation energies haven't been checked against measurements. The charge in mid-gap is +1 in r²SCAN+rVV10, 0 in HSE06, +1 in rev-vdW-DF2. HSE06's value rests on elemental Ru, and a hybrid is poorly suited to a metal with partly filled d bands.", "r²SCAN+rVV10": {"program": "VASP, shifted towards our DFT code", "charge": 1, "energy_eV": 2.33}, "HSE06": {"program": "our DFT code", "charge": 0, "energy_eV": 2.16, "by_charge_with_fermi_level_at_valence_band_top_eV": {"+1": 1.73, "0": 2.16, "−1": 2.91, "−2": 3.96}}, "rev-vdW-DF2": {"program": "VASP, shifted towards our DFT code", "charge": 1, "energy_eV": 2.24}, "agreement": {"on_the_sign": "they agree", "spread_eV": 0.17, "spread_as_percent_of_the_mean_size": 8}}, "explaining_quantities": {"about": "These are for the first supercell, and the charges that came out stable, except those whose energy is only an estimate. Each functional relaxes from the last one's structure, and stops once it's predicted to gain under 8 meV more (16 in r²SCAN, after its first step), so distances may be a few hundredths of an Å off its own minimum, or still the last one's. One k-point can split bonds that should be equal, by as much as 6% for a soft centre in a narrow gap, and so a splitting of that size doesn't show a real distortion. A guest's move off its site may be false too. Orbitals are Kohn–Sham ones at the supercell's one k-point, which misses the band edges, and count from that functional's own valence-band top with no correction for the cell's charge, so they aren't transition levels. The nearest atoms needn't all be bonded.", "host_band_edges_on_r²SCAN+rVV10's_structure_with_the_mean_potentials_aligned": {"r²SCAN+rVV10": {"valence_band_top_eV": 0.0, "conduction_band_bottom_eV": 0.73}, "HSE06": {"valence_band_top_eV": -0.23, "conduction_band_bottom_eV": 0.86}}, "host_static_permittivity_in_r²SCAN_principal_values": [13.6, 13.6, 13.6], "r²SCAN+rVV10": {"moments_and_shares": "within VASP's atomic spheres", "nearest_atoms_of_the_replaced_atom_Å": {"Sb": [2.66, 2.66, 2.66, 2.66]}, "by_charge": {"+1": {"nearest_atoms_Å": {"Sb": [2.54, 2.55, 2.56, 2.57]}, "guest_off_its_site_Å": 0.07, "largest_move_of_a_host_atom_Å": 0.17, "the_cell's_moment_μB": 0, "highest_filled_orbital": {"eV": -0.38, "percent_on_the_guest": 13}, "lowest_empty_orbital": {"eV": 0.56, "percent_on_the_guest": 51}}, "0": {"nearest_atoms_Å": {"Sb": [2.55, 2.56, 2.56, 2.56]}, "guest_off_its_site_Å": 0.07, "largest_move_of_a_host_atom_Å": 0.15, "the_cell's_moment_μB": 1, "moment_on_the_guest_μB": 0.55, "highest_filled_orbital": {"eV": 0.23, "percent_on_the_guest": 48}, "lowest_empty_orbital": {"eV": 0.72, "percent_on_the_guest": 48}}, "-1": {"is_settled": false, "nearest_atoms_Å": {"Sb": [2.55, 2.55, 2.57, 2.57]}, "guest_off_its_site_Å": 0.02, "largest_move_of_a_host_atom_Å": 0.14, "the_cell's_moment_μB": 2, "moment_on_the_guest_μB": 1.11, "highest_filled_orbital": {"eV": 0.48, "percent_on_the_guest": 46}, "lowest_empty_orbital": {"eV": 0.9, "percent_on_the_guest": 44}}}}, "HSE06": {"moments_and_shares": "Hirshfeld's and Voronoi's, in our DFT code", "nearest_atoms_of_the_replaced_atom_Å": {"Sb": [2.65, 2.65, 2.66, 2.66]}, "by_charge": {"+1": {"no_atom_moved_in_this_functional": true, "nearest_atoms_Å": {"Sb": [2.54, 2.54, 2.56, 2.56]}, "guest_off_its_site_Å": 0.07, "largest_move_of_a_host_atom_Å": 0.17, "the_cell's_moment_μB": 0, "highest_filled_orbital": {"eV": -0.41, "percent_on_the_guest": 6}, "lowest_empty_orbital": {"eV": 0.91, "percent_on_the_guest": 34}}, "0": {"nearest_atoms_Å": {"Sb": [2.55, 2.56, 2.56, 2.56]}, "guest_off_its_site_Å": 0.08, "largest_move_of_a_host_atom_Å": 0.15, "the_cell's_moment_μB": 1, "moment_on_the_guest_μB": 0.65, "highest_filled_orbital": {"eV": 0.08, "percent_on_the_guest": 26}, "lowest_empty_orbital": {"eV": 1.06, "percent_on_the_guest": 32}}, "-1": {"nearest_atoms_Å": {"Sb": [2.56, 2.56, 2.58, 2.59]}, "guest_off_its_site_Å": 0.03, "largest_move_of_a_host_atom_Å": 0.15, "the_cell's_moment_μB": 2, "moment_on_the_guest_μB": 1.3, "highest_filled_orbital": {"eV": 0.35, "percent_on_the_guest": 25}, "lowest_empty_orbital": {"eV": 1.22, "percent_on_the_guest": 30}}, "-2": {"nearest_atoms_Å": {"Sb": [2.58, 2.58, 2.59, 2.59]}, "guest_off_its_site_Å": 0.01, "largest_move_of_a_host_atom_Å": 0.09, "the_cell's_moment_μB": 3, "moment_on_the_guest_μB": 1.85, "highest_filled_orbital": {"eV": 0.64, "percent_on_the_guest": 24}, "lowest_empty_orbital": {"eV": 1.81, "percent_on_the_guest": 22}}}}, "DD-RSH-CAM": {"moments_and_shares": "Hirshfeld's and Voronoi's, in our DFT code", "nearest_atoms_of_the_replaced_atom_Å": {"Sb": [2.65, 2.65, 2.65, 2.65]}, "by_charge": {"+1": {"nearest_atoms_Å": {"Sb": [2.53, 2.53, 2.54, 2.55]}, "guest_off_its_site_Å": 0.09, "largest_move_of_a_host_atom_Å": 0.19, "the_cell's_moment_μB": 0, "highest_filled_orbital": {"eV": -0.41, "percent_on_the_guest": 5}, "lowest_empty_orbital": {"eV": 0.98, "percent_on_the_guest": 33}}, "0": {"nearest_atoms_Å": {"Sb": [2.55, 2.56, 2.56, 2.56]}, "guest_off_its_site_Å": 0.07, "largest_move_of_a_host_atom_Å": 0.14, "the_cell's_moment_μB": 1, "moment_on_the_guest_μB": 0.9, "highest_filled_orbital": {"eV": 0.0, "percent_on_the_guest": 22}, "lowest_empty_orbital": {"eV": 1.04, "percent_on_the_guest": 30}}, "-1": {"nearest_atoms_Å": {"Sb": [2.57, 2.57, 2.6, 2.6]}, "guest_off_its_site_Å": 0.02, "largest_move_of_a_host_atom_Å": 0.13, "the_cell's_moment_μB": 2, "moment_on_the_guest_μB": 1.59, "highest_filled_orbital": {"eV": 0.26, "percent_on_the_guest": 21}, "lowest_empty_orbital": {"eV": 1.15, "percent_on_the_guest": 26}}, "-2": {"nearest_atoms_Å": {"Sb": [2.6, 2.6, 2.6, 2.6]}, "guest_off_its_site_Å": 0.01, "largest_move_of_a_host_atom_Å": 0.07, "the_cell's_moment_μB": 3, "moment_on_the_guest_μB": 2.09, "highest_filled_orbital": {"eV": 0.55, "percent_on_the_guest": 19}, "lowest_empty_orbital": {"eV": 1.9, "percent_on_the_guest": 8}}}}}, "structure": {"host": {"relaxed_in": "r²SCAN+rVV10", "relaxed_by": "our DFT code", "cell": {"a": 4.338, "c": 6.129}, "sites": [["Ga", "1a", 0, 0, 0], ["Al", "1c", 0.5, 0.5, 0.5], ["Sb", "2g", 0, 0.5, 0.2487]], "starting_structure": "an ordered model of a disordered alloy, made by putting other elements into a structure from the Materials Project or the Crystallography Open Database and relaxing it with the learned potential PET-OMat"}, "defect_in_r²SCAN+rVV10": {"supercell_vectors_Å": [[-4.338, -8.677, -6.129], [4.338, -8.677, 6.129], [-8.677, 4.338, 6.129]], "the_16_nearest_atoms_from_the_guest_by_charge_Å": {"+1": [["Sb", -2.04, 0.0, -1.51], ["Sb", 2.03, 0.01, -1.54], ["Sb", -0.03, 2.14, 1.41], ["Sb", -0.03, -2.15, 1.4], ["Ga", 2.15, 2.14, 2.96], ["Ga", 2.15, -2.16, 2.96], ["Ga", -2.2, 2.16, 2.98], ["Ga", -2.19, -2.16, 2.99], ["Al", 4.29, -0.01, -0.05], ["Al", -4.32, 0.02, -0.03], ["Ga", 2.11, -2.18, -3.12], ["Ga", -2.14, -2.18, -3.12], ["Ga", -2.13, 2.18, -3.12], ["Ga", 2.14, 2.18, -3.13], ["Al", 0.01, 4.37, -0.11], ["Al", -0.02, -4.38, -0.12]], "0": [["Sb", -0.02, 2.06, 1.5], ["Sb", 0.0, -2.07, 1.5], ["Sb", -2.17, 0.0, -1.35], ["Sb", 2.18, 0.0, -1.35], ["Ga", 2.15, -2.14, -2.94], ["Ga", 2.17, 2.16, -2.94], ["Ga", -2.16, 2.16, -2.97], ["Ga", -2.17, -2.15, -2.97], ["Ga", 2.14, 2.14, 3.07], ["Ga", 2.14, -2.15, 3.08], ["Al", 0.0, -4.34, 0.03], ["Al", -0.02, 4.34, 0.04], ["Ga", -2.16, -2.15, 3.09], ["Ga", -2.16, 2.15, 3.09], ["Al", -4.41, 0.02, 0.08], ["Al", 4.42, -0.01, 0.07]], "-1, not settled": [["Sb", -0.01, 2.03, 1.54], ["Sb", 0.0, -2.03, 1.54], ["Sb", -2.1, 0.01, -1.47], ["Sb", 2.11, 0.01, -1.47], ["Al", 0.0, -4.26, 0.01], ["Al", 0.0, 4.26, 0.01], ["Ga", -2.17, -2.14, -3.04], ["Ga", 2.19, -2.13, -3.04], ["Ga", 2.19, 2.13, -3.05], ["Ga", -2.18, 2.14, -3.05], ["Al", -4.32, 0.0, -0.01], ["Al", 4.33, 0.01, 0.0], ["Ga", 2.15, 2.19, 3.07], ["Ga", 2.14, -2.17, 3.09], ["Ga", -2.15, 2.17, 3.09], ["Ga", -2.15, -2.17, 3.09]]}}}, "notes": {"on all the methods": ["Charges from +1 to −3 were calculated, in a supercell of 48 atoms whose images lie 11.5 Å apart. There, at one mean-value k-point, away from Γ, VASP relaxed 37 defect structures with PBEsol, and then, with r²SCAN+rVV10, the best at each charge that the defect held. A relaxation stops, often at its first step in the second functional, once it is predicted to gain under 4 meV more in the first or 8 meV in the second (16 after its first step), and that gain is counted. One that runs out of steps may have up to 50 meV left. The size correction (after Kumagai and Oba) uses a static permittivity of 13.6. Of the structures in PBEsol, 16 began from random distortions, at charges of +1, 0, −1 and −2. Where PBEsol left other forms near the best there, the lowest few were relaxed in r²SCAN+rVV10 too. That stage found no clearly lower state that is counted.", "Only the nearest neighbours are listed, so longer bonds may be left out.", "Every value leaves out spin–orbit coupling, which in r²SCAN+rVV10 narrows the host's gap by 0.21 eV (28%).", "The host was relaxed with its symmetry kept. On a coarser k-mesh that both codes took, VASP's gap with the supercell's PAW files differs from our DFT code's in HSE06 by +0.032 eV (+2.9%), and in DD-RSH-CAM by +0.132 eV (+11.2%). The conduction-band bottom is set by our DFT code's gap, so depths below it from VASP's cells would change by as much against VASP's own.", "DD-RSH-CAM's share of exact exchange comes from the electronic permittivity in r²SCAN, and wasn't made self-consistent. Fitted to the screening in the random-phase approximation on r²SCAN's bands, its inverse range is 1.15 Å⁻¹.", "The search can still miss a lower structure. In 91 settled defects of a random sample, twelve further random starting structures at each charge that they held lowered the least energy at some Fermi level by over 0.1 eV in 11, in r²SCAN's first supercell. The median of those falls was 0.4 eV (17% of the gap), and the largest 1.9 eV. Counting unstable charges too, 27 of 424 states fell by over 0.1 eV. This record's values include no such further random structures.", "To scale any error here, 0.1 eV is 9.1% of this crystal's gap in HSE06. The tests and other runs of ours that the methods' notes cite mostly used earlier builds of the programs."], "on r²SCAN+rVV10": ["Aligned by the mean electrostatic potential, HSE06's valence-band top lies 0.23 eV below r²SCAN+rVV10's, and its conduction-band bottom 0.13 eV above r²SCAN+rVV10's, whose gap is 0.73 eV with the supercell's settings. Unless it is said below, a deep level stays put while those edges move, so its depth changes by that edge's shift.", "With r²SCAN+rVV10, VASP also relaxed the states that are stable or nearly so in a larger supercell, of 96 atoms whose images lie 15.0 Å apart, and corrected them likewise. That changed their energies by +0.14 eV at +1, +0.19 eV at 0, +0.16 eV at −1 and 0.00 eV at −2. In that cell they and the perfect crystal were last relaxed with four k-points in place of one, which by itself changed their energies by up to 0.12 eV. The results include those changes, while the structures and the relaxation that follows a capture are the first cell's. Any other charge takes the change of the nearest one that was repeated. Counting from the valence-band top, the first cell alone gave (+1/0) at 0.53 eV; (0/−1) at 0.91 eV. A still larger cell might move the formation energy by up to as much again, either way.", "At a charge of −1, with two unpaired electrons and 75% of the atoms' spin on one Ru, it has 4 Sb at 2.56 Å, where Al had 4 Sb at 2.66 Å. At a charge of 0, with one unpaired electron and 72% of the atoms' spin on one Ru, it has 4 Sb at 2.55 Å, where Al had 4 Sb at 2.66 Å. At a charge of +1, it has 4 Sb at 2.54 to 2.57 Å, where Al had 4 Sb at 2.66 Å.", "These energies put the crystal 4 meV per atom above its competing phases of other formulas, which is within the functional's error, so it is taken as level with them, which narrows the chemical potentials' range or fixes them.", "At a charge of 0 the defect can capture a hole from the valence-band top, which frees 0.57 eV. The atoms then move, by 3.8 amu^½ Å in mass-weighted distance, and give 0.16 eV to phonons, so the emission peaks at 0.41 eV. By the forces that set off that motion, the phonons' mean energy is 17 meV, and so the Huang–Rhys factor is 9.3. That makes the band 0.12 eV wide at half its height in the cold, and 0.22 eV at 300 K. The two states' parabolas cross 0.27 eV up, which is the classical barrier to capture without light. Any error in HSE06's gap passes into these energies. Stiff modes rule the phonons' mean energy, so the Huang–Rhys factor is a lower bound. This isn't the light of a transition within Ru's own d or f shells, which wasn't calculated. In our tests of an earlier version of this method in GaN, emission peaks were 0.15 to 0.9 eV too low, or 4 to 26% of its gap.", "Where Ru has a partly filled d or f shell, its levels are less sure, since r²SCAN misplaces such a shell. The spin isn't settled, since in the first supercell, with no unpaired electrons the charge of −1 lies only about 0.02 eV higher than with two.", "The chemical potentials rest on energies at 0 K in r²SCAN+rVV10, by our DFT code, of the elements, the host and any competing phases, each relaxed within its symmetry and searched for lower magnetic states in small cells. Those phases were picked from lists of known and predicted crystals by earlier calculations and learned potentials' estimates, so one may have been missed. Unmeasured cells that seem to be only the host with a little of the guest weren't counted."], "on HSE06": ["Our DFT code then relaxed the perfect cell and seven of the defect's structures in HSE06, on the same lattice but without dispersion forces. The perfect cell's atoms moved by up to 0.01 Å, which gained 0.00 eV, and the defect's structures were given the same moves beforehand. The valence-band top and the gap of 1.09 eV are HSE06's by our DFT code for the crystal's own cell, whose atoms were relaxed likewise, but on a k-mesh and with its symmetry kept. That hardly changed the gap.", "At each structure's end our DFT code searched for a lower electronic state, with the net spin free. The atoms were held in that search, so it can miss a state that is lower only once they have moved. For the states that count it found none more than 0.03 eV lower.", "With r²SCAN+rVV10, VASP also relaxed the states that are stable or nearly so in a larger supercell, of 96 atoms whose images lie 15.0 Å apart, and corrected them likewise. That changed their energies by +0.14 eV at +1, +0.19 eV at 0, +0.16 eV at −1 and 0.00 eV at −2. In that cell they and the perfect crystal were last relaxed with four k-points in place of one, which by itself changed their energies by up to 0.12 eV. HSE06 wasn't run in that cell, and its energies at those charges are given the same changes. Any other charge takes the change of the nearest one that was repeated.", "As the Fermi level rises through the gap, the defect's charge goes from +1 to 0, then −1, then −2. (+1/0) lies 0.43 eV above the valence-band top and 0.67 eV below the conduction-band bottom. (0/−1) lies 0.75 eV above the valence-band top and 0.34 eV below the conduction-band bottom. (−1/−2) lies 1.05 eV above the valence-band top and 0.04 eV below the conduction-band bottom.", "Counting from the valence-band top, the study from r²SCAN+rVV10's energies, in the same gap, has (+1/0) at 0.57 eV; (0/−1) at 0.88 eV.", "At a charge of −1, with two unpaired electrons and 65% of the atoms' spin on one Ru, it has 4 Sb at 2.56 to 2.59 Å, where Al had 4 Sb at 2.66 Å. At a charge of 0, with one unpaired electron and 63% of the atoms' spin on one Ru, it has 4 Sb at 2.56 Å, where Al had 4 Sb at 2.66 Å. At a charge of −2, with three unpaired electrons and 62% of the atoms' spin on one Ru, it has 4 Sb at 2.59 Å, where Al had 4 Sb at 2.66 Å. At a charge of +1, it has 4 Sb at 2.54 to 2.56 Å, where Al had 4 Sb at 2.66 Å.", "The defect's own relaxation in HSE06 gained 0.00 eV at +1, 0.00 eV at 0, 0.01 eV at −1, 0.02 eV at −2 and 0.01 eV at −3.", "At a charge of +1 the defect can capture an electron from the conduction-band bottom, which frees 0.67 eV. The atoms then move, by 4.2 amu^½ Å in mass-weighted distance, and give 0.17 eV to phonons. By the forces that set off that motion, the phonons' mean energy is 17 meV. Any error in HSE06's gap passes into these energies. This isn't the light of a transition within Ru's own d or f shells, which wasn't calculated. This hybrid's light, as it's calculated here, wasn't checked against measurement. In r²SCAN+rVV10 a larger supercell with four k-points makes the relaxation energy 40% lower. If the defect's level is nearly degenerate, those four can hide a real Jahn–Teller distortion, and that cell's value may itself be too low. Neither cell's value is known to be right. This capture's own is the first cell's, so it and the distance, Huang–Rhys factor, barrier and emission that go with it can't be trusted. The zero-phonon line doesn't depend on it.", "Where Ru has a partly filled d or f shell, its levels are less sure, since its starting structures and spins come from semilocal functionals, and a hybrid too can misplace such a shell. That near the conduction-band bottom, and at so high a charge, (−1/−2) may not lie in the gap at all, given the error of the correction for the cell's size."], "on DD-RSH-CAM": ["Our DFT code then relaxed the perfect cell and seven of the defect's structures in DD-RSH-CAM, on the same lattice but without dispersion forces. The perfect cell's atoms moved by up to 0.02 Å, which gained 0.02 eV, and the defect's structures were given the same moves beforehand. The valence-band top and the gap of 1.16 eV are DD-RSH-CAM's by our DFT code for the crystal's own cell, whose atoms were relaxed likewise, but on a k-mesh and with its symmetry kept. That narrowed the gap by 0.01 eV. DD-RSH-CAM's share of exact exchange falls from 100% at short range to 8% at long range, which is the inverse of the crystal's electronic permittivity, and is half way between at 0.4 Å.", "At each structure's end our DFT code searched for a lower electronic state, with the net spin free. The atoms were held in that search, so it can miss a state that is lower only once they have moved. For the states that count it found none more than 0.03 eV lower.", "With r²SCAN+rVV10, VASP also relaxed the states that are stable or nearly so in a larger supercell, of 96 atoms whose images lie 15.0 Å apart, and corrected them likewise. That changed their energies by +0.14 eV at +1, +0.19 eV at 0, +0.16 eV at −1 and 0.00 eV at −2. In that cell they and the perfect crystal were last relaxed with four k-points in place of one, which by itself changed their energies by up to 0.12 eV. DD-RSH-CAM wasn't run in that cell, and its energies at those charges are given the same changes. Any other charge takes the change of the nearest one that was repeated.", "As the Fermi level rises through the gap, the defect's charge goes from +1 to 0, then −1, then −2. (+1/0) lies 0.38 eV above the valence-band top and 0.78 eV below the conduction-band bottom. (0/−1) lies 0.68 eV above the valence-band top and 0.48 eV below the conduction-band bottom. (−1/−2) lies 0.96 eV above the valence-band top and 0.20 eV below the conduction-band bottom.", "Counting from the valence-band top, the study from r²SCAN+rVV10's energies, in HSE06's gap of 1.1 eV, has (+1/0) at 0.57 eV; (0/−1) at 0.88 eV. That puts (+1/0) 0.52 eV and (0/−1) 0.21 eV below HSE06's conduction-band bottom.", "At a charge of −1, with two unpaired electrons and 77% of the atoms' spin on one Ru, it has 4 Sb at 2.57 to 2.60 Å, where Al had 4 Sb at 2.65 Å. At a charge of 0, with one unpaired electron and 74% of the atoms' spin on one Ru, it has 4 Sb at 2.56 Å, where Al had 4 Sb at 2.65 Å. At a charge of −2, with three unpaired electrons and 70% of the atoms' spin on one Ru, it has 4 Sb at 2.60 Å, where Al had 4 Sb at 2.65 Å. At a charge of +1, it has 4 Sb at 2.54 Å, where Al had 4 Sb at 2.65 Å.", "The defect's own relaxation in DD-RSH-CAM gained 0.01 eV at +1, 0.01 eV at 0, 0.03 eV at −1, 0.05 eV at −2 and 0.02 eV at −3.", "At a charge of −1 the defect can capture a hole from the valence-band top, which frees 0.68 eV. The atoms then move, by 4.0 amu^½ Å in mass-weighted distance, and give 0.15 eV to phonons, so the emission peaks at 0.53 eV. By the forces that set off that motion, the phonons' mean energy is 16 meV, and so the Huang–Rhys factor is 9.5. That makes the band 0.12 eV wide at half its height in the cold, and 0.21 eV at 300 K. The two states' parabolas cross 0.45 eV up, which is the classical barrier to capture without light. Any error in DD-RSH-CAM's gap passes into these energies. Stiff modes rule the phonons' mean energy, so the Huang–Rhys factor is a lower bound. This isn't the light of a transition within Ru's own d or f shells, which wasn't calculated. This hybrid's light, as it's calculated here, wasn't checked against measurement.", "Where Ru has a partly filled d or f shell, its levels are less sure, since its starting structures and spins come from semilocal functionals, and a hybrid too can misplace such a shell. That near the conduction-band bottom, and at so high a charge, (−1/−2) may not lie in the gap at all, given the error of the correction for the cell's size."]}, "run_times": ["HSE06 single point, with a search for lower states, in our DFT code, 2 runs (48 atoms): 156 to 425 s each on 8 vCPUs (AMD EPYC).", "HSE06 relaxation, with a search for lower states, in our DFT code, 9 runs (48 atoms): 377 to 800 s each on 8 vCPUs (AMD EPYC, Intel Xeon).", "HSE06 band edges of the host in our DFT code, 2 runs (4 atoms): 12 to 14 s each on 16 vCPUs (Intel Xeon).", "HSE06 relaxation of the host's own cell in our DFT code (4 atoms): 20 s on 8 vCPUs (Intel Xeon).", "DD-RSH-CAM single point, with a search for lower states, in our DFT code, 2 runs (48 atoms): 342 to 952 s each on 8 vCPUs (Intel Xeon).", "DD-RSH-CAM relaxation, with a search for lower states, in our DFT code, 8 runs (48 atoms): 171 to 4,104 s each on 8 vCPUs (AMD EPYC, Intel Xeon).", "DD-RSH-CAM band edges of the host in our DFT code, 2 runs (4 atoms): 16 to 21 s each on 16 vCPUs (Intel Xeon).", "DD-RSH-CAM relaxation of the host's own cell in our DFT code (4 atoms): 11 s on 8 vCPUs (AMD EPYC).", "HSE06 single point of a reference in our DFT code, 2 runs (1 to 2 atoms): 7 to 35 s each on 8 vCPUs (AMD EPYC).", "r²SCAN+rVV10 single point, with a search for lower states, in our DFT code, 4 runs (48 atoms): 65 to 144 s each on 8 vCPUs (AMD EPYC, Intel Xeon).", "r²SCAN+rVV10 single point of a reference in our DFT code, 2 runs (1 to 2 atoms): 2 to 4 s each on 8 vCPUs (AMD EPYC).", "G₀W₀ of the host in our DFT code (4 atoms): 13 s on 16 vCPUs (AMD EPYC).", "G₀W₀ of a doped supercell in our DFT code (48 atoms): 58 s on 16 vCPUs (AMD EPYC)."]}